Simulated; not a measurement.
{"formula": "CeAu4Cd2", "space_group": "I4/mmm", "property": "electric field gradients and quadrupole couplings", "method": {"name": "r²SCAN", "program": "dft", "known_error": "These runs use the DFT code's usual PAW data, as the ground state did."}, "notes": ["The gradients are for atoms at rest. Vzz is the tensor's principal value of largest size. A coupling is the size of eQVzz/h, for the isotope's tabulated quadrupole moment Q (Stone, IAEA, INDC(NDS)-0833, 2021).", "Spin–orbit coupling is left out, which can move the gradients at and beside Ce and Au. In our tests it moved some heavy elements' by next to nothing, and Bi's in Bi₂Se₃ by over half.", "The gradients are those of the magnetic state, whose order, uneven filling of the orbitals or slight distortion can give a site a gradient or an asymmetry that the structure's symmetry forbids. Where it makes a site's atoms differ, the largest is given. An NQR line leaves out the hyperfine field of that order, which would split it.", "The remaining notes are on the crystal's structure and ground state.", "r²SCAN leaves the 4f electron of trivalent Ce at the Fermi level, which can make an insulator a metal. A partly filled 4f shell has several states in r²SCAN, and a calculation can end in one that is up to 0.1 eV per atom above the lowest.", "r²SCAN can give a metal moments that are too large, or that the real one lacks, and can choose the wrong order."], "caution": "Some of these results are doubtful; see the notes after them.", "values": {"sites": {"Ce": {"Vzz_1e21_V_per_m2": null}, "Au": {"Vzz_1e21_V_per_m2": 10.2, "asymmetry": 0.14, "Vzz_axis": "at right angles to c (towards a neighbouring Ce)", "isotope": "197Au", "quadrupole_coupling_size_MHz": 135, "highest_NQR_line_MHz": 68.0}, "Cd": {"Vzz_1e21_V_per_m2": null}}}, "structure": {"cell": {"a": 7.178, "c": 5.58}, "sites": [["Ce", "2a", 0, 0, 0], ["Au", "8h", 0.3043, 0.3043, 0], ["Cd", "4d", 0, 0.5, 0.25]], "relaxed_in": "r²SCAN", "starting_structure": "a calculated one from the Open Quantum Materials Database"}, "ground_state": {"method": "r²SCAN", "program": "dft", "energy_above_hull_meV_per_atom": 0, "magnetic_order": "antiferromagnetic"}, "notes_on_the_results": {"notes": ["In 10²¹ V/m², Vzz comes out as −2.66 (asymmetry 0.38) at Ce. That isn't given as a value, since the f shell may be partly filled, and this calculation can't be relied on for which of its orbitals are filled.", "In 10²¹ V/m², Vzz comes out as +0.16 (asymmetry 0.16) at Cd. That isn't given as a value, since it changes much with the k-points.", "Among the atoms of Au, Vzz lies along 2 different directions.", "By Löwdin's projections in the DFT code, Au's d orbitals hold 9.73 electrons, and dxy + dx²−y² − (dxz + dyz)/2 − dz² is +0.03, with z along the axis of Vzz. These counts move charge from anions to cations, so they compare only between sites with like neighbours, and to about 0.03 electron. A positive imbalance makes Vzz more positive, but uneven p orbitals, which aren't counted, often outweigh it.", "The gradient at Au is less sure than the known error says. Those of linear gold(I) were 11 to 38% too small, and those of square-planar gold(III) up to 1.9 mm/s off, most of all where the measured one is near zero."]}, "run_times": {"this_property": ["r²SCAN single point with electric field gradients (14 atoms, 726 k-points, spin-polarised): 4.9 min on 16 vCPUs (Intel Xeon).", "r²SCAN single point with electric field gradients on a coarser k-mesh as a check (14 atoms, 324 k-points, spin-polarised): 2.7 min on 16 vCPUs (Intel Xeon).", "r²SCAN single point, with its SCF unconverged (14 atoms, 324 k-points, spin-polarised): 6.9 min on 16 vCPUs (AMD EPYC).", "r²SCAN single point (14 atoms, 324 k-points, spin-polarised): 16 min on 32 vCPUs (AMD EPYC).", "Together these used 12 vCPU-hours."]}}